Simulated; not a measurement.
{"material": "amorphous SiO₂/largely crystalline HfO₂ with an oxide layer of 75% Ce and 25% Ga", "family": "dipole layers between amorphous silica and largely crystalline hafnia", "design": {"dopant": "Ce", "codopant": "Ga", "share": 25}, "added_cations_1e14_per_cm2": {"Ce": 5.44, "Ga": 1.81}, "method": "Learned potentials made this structure. NEP89 quenched the two films, and PET-MAD relaxed them, and then, with every mass set to 25 u, melted the middle of the stack at 5000 K, held it at 3200 K for 4.5 ps, cooled it to 1400 K in 9 ps and then to 100 K, and relaxed it. r²SCAN at 500 eV (PAW, Γ point, dipole correction) then relaxed it for up to 12 steps, towards 0.12 eV/Å. Atoms tagged 0 stayed where the potentials put them, and those tagged 2 moved as one body. The undoped stacks' and crystalline oxides' values were calculated beforehand in the DFT code, with the same PAW files. A threshold shift is the vacuum step of a blank, which is the same stack with a layer of HfO₂, less this stack's.", "check_against_measurements": "This method missed its check: for six elements, differences between mean shifts were 0.32 V off, where 0.25 was allowed and predicting no change gives 0.44. That supports a large change's direction, and not its size. The other quantities are unchecked. No measured shift was compared for Ce. No measured shift was compared for Ga.", "limits": "There is no silicon channel, gate metal or fixed charge, and the layer was put at the interface by hand. The potentials have no explicit long-range electrostatics. PET-MAD's energies favour large dipoles more than r²SCAN's do, so it probably exaggerates differences between layers. The slab's free faces can set its gap. The melt's height is fixed by an assumed volume for each oxide, which the added thickness mostly repeats.", "note": "This is one small glass. Its step scatters from glass to glass by 0.6 to 1.2 V, depending on the layer, so only the mean of many is a prediction. A state's shares are as the DFT code divides it among the atoms, and another division would give other shares.", "zero_of_the_shifts": "The blank only adds HfO₂ to HfO₂, which should shift nothing, yet its vacuum step lies 0.26 ± 0.05 V from that of the stack with no layer, for an unknown cause. So the zero of these shifts is unsure by about that much, and those from the blank were mostly more negative than the measured ones.", "threshold_shift_of_all_cells_V": {"mean": -0.463, "standard_error": 0.065, "cells": 123, "mean_from_the_stack_with_no_layer": -0.201}, "r2SCAN": {"vacuum_step_hafnia_less_silica_eV": -0.17, "slab_gap_eV": 1.175, "highest_filled_state_shares": {"Si": 0.0, "O": 0.94, "Hf": 0.05, "Ce": 0.01, "Ga": 0.0}, "lowest_empty_state_shares": {"Si": 0.0, "O": 0.06, "Hf": 0.0, "Ce": 0.94, "Ga": 0.0}, "threshold_shift_V": -0.451, "largest_force_left_eV_per_angstrom": 0.094, "dopants": {"Ce": {"effective_coordination_number": 5.18, "oxygen_bond_angstrom": 2.258, "share_of_its_oxygens_on_Si": 0.41, "share_of_its_oxygens_on_Hf": 0.52}, "Ga": {"effective_coordination_number": 3.94, "oxygen_bond_angstrom": 1.858, "share_of_its_oxygens_on_Si": 0.5, "share_of_its_oxygens_on_Hf": 0.5}}, "Si_O_Si_bridges": 40, "oxygens_on_one_Si": 18, "O_O_bonds": 0}, "structure_from_the_learned_potentials": {"cell_angstrom": [10.5, 10.5, 30.0], "elements": "Si O O Si Si O O O O Si O O O Si O Si O Si O O O O Si O Si Si Si Si O O Si O O O Si Si Si Si O O O O Si O O O Si O O O O O O O O Si O O O O O O O O O Si O Si O Si O Si O O O Hf O O Hf O Hf Hf Hf O O Hf Hf O Hf O O O Hf O Hf O O O O O Hf Hf O O Hf O Hf O O O O O O Hf Hf O O Hf O O O O O Hf O Hf O O O Hf O Hf O O O Hf Hf O O Hf O O O O O O O O Ce Ce Ga O Ce O Ga O O Ce O O Ce O O O Ce O O", "tags": "01111010111010101101110001110011001101001000010100111111110111100010000121221121212121122221121111212221221111211112212212112222221221121211212111111111111111111111111", "positions_angstrom": [[6.169, 8.598, 8.85], [1.042, 10.257, 11.446], [9.916, 3.099, 10.26], [9.978, 9.989, 11.17], [9.048, 4.76, 19.677], [3.147, 6.063, 7.091], [0.877, 3.522, 12.637], [7.966, 6.501, 6.348], [5.636, 8.221, 10.354], [7.472, 8.422, 14.411], [8.964, 1.879, 13.785], [3.481, 0.656, 8.511], [6.901, 2.938, 13.134], [1.668, 5.991, 7.781], [6.786, 8.308, 12.876], [1.436, 3.488, 6.482], [8.442, 6.2, 16.909], [3.821, 0.47, 13.52], [7.749, 8.847, 9.042], [1.57, 5.531, 14.383], [5.048, 1.229, 10.544], [1.713, 7.75, 11.747], [9.06, 3.06, 6.828], [9.16, 4.525, 7.472], [2.323, 1.757, 8.698], [10.271, 4.074, 11.543], [4.383, 5.115, 12.08], [1.718, 6.398, 10.876], [2.502, 4.258, 5.469], [5.231, 5.897, 5.691], [8.718, 7.777, 9.771], [9.912, 3.943, 14.886], [0.892, 1.212, 9.22], [1.892, 6.64, 9.261], [6.46, 7.429, 11.548], [8.491, 3.496, 13.852], [6.396, 6.218, 6.835], [1.778, 9.201, 12.475], [6.425, 4.864, 7.772], [9.197, 1.808, 7.861], [9.028, 7.963, 14.642], [5.918, 7.503, 7.691], [6.14, 3.351, 7.195], [2.119, 2.193, 7.146], [5.834, 2.175, 8.265], [2.887, 2.665, 9.944], [3.899, 4.96, 6.118], [3.004, 5.59, 11.434], [10.445, 3.09, 5.887], [4.702, 3.563, 6.446], [3.327, 9.636, 12.711], [3.485, 0.389, 15.107], [0.375, 5.489, 11.017], [8.96, 4.288, 12.469], [5.609, 6.117, 11.847], [3.938, 2.313, 11.16], [4.741, 3.682, 11.42], [9.137, 0.617, 10.285], [7.493, 2.953, 6.313], [4.394, 4.871, 13.696], [7.888, 6.994, 10.912], [9.957, 8.586, 10.364], [1.778, 3.174, 15.273], [9.209, 6.753, 8.679], [0.376, 6.528, 6.86], [5.028, 0.92, 8.929], [7.5, 4.478, 14.865], [9.854, 1.72, 9.343], [5.696, 10.062, 8.429], [9.309, 6.097, 7.23], [1.32, 4.409, 7.842], [0.939, 4.057, 14.181], [7.245, 10.012, 22.713], [1.139, 8.789, 16.421], [1.991, 2.276, 24.479], [5.495, 3.648, 23.004], [2.009, 6.056, 20.662], [6.442, 7.695, 15.401], [3.747, 6.231, 24.106], [5.42, 9.697, 17.005], [1.995, 3.646, 23.006], [7.229, 7.07, 20.512], [8.994, 8.898, 23.006], [9.184, 3.801, 18.009], [5.498, 5.086, 24.53], [8.854, 9.594, 18.929], [0.296, 7.174, 20.497], [7.243, 7.486, 22.522], [0.247, 6.233, 24.106], [0.242, 7.485, 22.522], [8.995, 7.528, 24.479], [5.499, 8.611, 20.866], [5.425, 9.795, 19.175], [5.497, 10.336, 24.529], [2.031, 4.616, 19.221], [1.014, 9.376, 13.869], [8.794, 8.63, 20.804], [8.946, 3.404, 20.657], [1.992, 7.526, 24.481], [10.35, 8.106, 18.789], [1.994, 8.897, 23.008], [7.247, 6.233, 24.106], [3.74, 7.485, 22.523], [7.164, 0.393, 18.792], [0.245, 0.984, 24.104], [0.245, 10.011, 22.716], [3.777, 1.901, 20.326], [4.26, 0.879, 18.511], [5.529, 0.816, 20.684], [1.013, 2.722, 18.676], [0.241, 2.234, 22.52], [5.872, 5.5, 17.285], [1.984, 3.37, 20.921], [7.14, 1.978, 20.211], [0.534, 1.83, 20.432], [8.995, 10.336, 24.53], [3.738, 2.234, 22.52], [5.309, 4.7, 19.181], [0.247, 4.762, 22.717], [1.996, 10.335, 24.53], [2.135, 0.776, 20.469], [5.492, 2.278, 24.475], [3.721, 3.416, 18.963], [3.601, 7.359, 20.371], [1.998, 5.085, 24.531], [3.745, 0.984, 24.104], [8.992, 2.278, 24.475], [3.745, 4.761, 22.716], [5.493, 7.527, 24.478], [8.995, 3.648, 23.004], [4.902, 3.298, 15.809], [7.246, 0.984, 24.102], [3.744, 10.01, 22.716], [1.929, 8.499, 20.923], [5.595, 3.368, 20.84], [5.494, 8.898, 23.005], [7.508, 4.183, 16.986], [7.24, 2.237, 22.519], [7.05, 8.138, 18.699], [0.324, 3.087, 16.849], [8.996, 5.086, 24.53], [3.619, 5.886, 18.787], [7.246, 4.763, 22.714], [7.505, 5.264, 19.237], [8.983, 6.044, 20.893], [7.436, 2.273, 16.209], [0.045, 5.368, 19.317], [3.779, 8.613, 18.784], [7.339, 0.785, 12.728], [3.291, 9.138, 16.584], [5.799, 3.816, 14.304], [7.573, 10.062, 14.63], [10.21, 7.316, 16.599], [5.414, 6.132, 20.594], [6.819, 7.153, 17.069], [9.019, 9.285, 16.955], [3.543, 7.164, 15.922], [3.232, 5.152, 15.846], [5.43, 0.609, 13.493], [1.483, 4.925, 17.202], [5.679, 1.353, 16.682], [3.326, 1.731, 12.545], [9.374, 0.801, 19.929], [10.481, 1.228, 16.381], [9.906, 10.284, 15.015], [6.495, 3.003, 18.492], [9.113, 9.962, 12.519]]}, "structure_after_r2SCAN": {"cell_angstrom": [10.5, 10.5, 30.0], "elements": "Si O O Si Si O O O O Si O O O Si O Si O Si O O O O Si O Si Si Si Si O O Si O O O Si Si Si Si O O O O Si O O O Si O O O O O O O O Si O O O O O O O O O Si O Si O Si O Si O O O Hf O O Hf O Hf Hf Hf O O Hf Hf O Hf O O O Hf O Hf O O O O O Hf Hf O O Hf O Hf O O O O O O Hf Hf O O Hf O O O O O Hf O Hf O O O Hf O Hf O O O Hf Hf O O Hf O O O O O O O O Ce Ce Ga O Ce O Ga O O Ce O O Ce O O O Ce O O", "tags": "01111010111010101101110001110011001101001000010100111111110111100010000121221121212121122221121111212221221111211112212212112222221221121211212111111111111111111111111", "positions_angstrom": [[6.169, 8.598, 8.85], [1.004, 10.237, 11.532], [9.855, 3.149, 10.132], [9.96, 9.95, 11.19], [8.543, 4.201, 19.378], [3.147, 6.063, 7.091], [0.695, 3.489, 12.497], [7.966, 6.501, 6.348], [5.541, 8.184, 10.284], [7.261, 8.17, 14.255], [8.782, 1.777, 13.531], [3.481, 0.656, 8.511], [6.71, 2.76, 12.822], [1.668, 5.991, 7.781], [6.625, 8.309, 12.714], [1.436, 3.488, 6.482], [8.001, 5.772, 16.658], [3.719, 0.481, 13.512], [7.749, 8.847, 9.042], [1.243, 5.428, 14.37], [5.035, 1.206, 10.549], [1.745, 7.734, 11.682], [9.06, 3.06, 6.828], [9.16, 4.525, 7.472], [2.323, 1.757, 8.698], [10.121, 4.109, 11.43], [4.252, 5.065, 12.04], [1.637, 6.371, 10.851], [2.502, 4.258, 5.469], [5.231, 5.897, 5.691], [8.692, 7.753, 9.776], [9.631, 3.81, 14.685], [0.892, 1.212, 9.22], [1.892, 6.64, 9.261], [6.337, 7.355, 11.447], [8.247, 3.368, 13.593], [6.396, 6.218, 6.835], [1.813, 9.143, 12.462], [6.425, 4.864, 7.772], [9.197, 1.808, 7.861], [8.783, 7.597, 14.393], [5.918, 7.503, 7.691], [6.14, 3.351, 7.195], [2.119, 2.193, 7.146], [5.834, 2.175, 8.265], [2.878, 2.667, 9.927], [3.899, 4.96, 6.118], [2.849, 5.469, 11.412], [10.445, 3.09, 5.887], [4.702, 3.563, 6.446], [3.348, 9.672, 12.605], [3.233, 0.324, 15.04], [0.234, 5.55, 10.972], [8.751, 4.254, 12.282], [5.451, 6.099, 11.825], [3.934, 2.314, 11.126], [4.717, 3.699, 11.309], [9.169, 0.615, 10.318], [7.493, 2.953, 6.313], [4.2, 4.706, 13.622], [7.783, 6.938, 10.839], [9.938, 8.555, 10.369], [1.496, 2.959, 15.072], [9.209, 6.753, 8.679], [0.376, 6.528, 6.86], [5.028, 0.92, 8.929], [7.201, 4.204, 14.639], [9.854, 1.72, 9.343], [5.696, 10.062, 8.429], [9.309, 6.097, 7.23], [1.32, 4.409, 7.842], [0.696, 3.944, 14.064], [6.73, 9.446, 22.383], [0.729, 8.253, 16.26], [1.477, 1.71, 24.148], [4.981, 3.082, 22.673], [1.586, 5.522, 20.357], [6.18, 7.353, 15.089], [3.232, 5.665, 23.776], [4.985, 9.222, 16.677], [1.48, 3.08, 22.675], [6.736, 6.541, 20.192], [8.48, 8.332, 22.676], [8.733, 3.364, 17.71], [4.983, 4.52, 24.199], [8.398, 9.032, 18.634], [-0.195, 6.577, 20.201], [6.729, 6.92, 22.192], [-0.268, 5.667, 23.776], [-0.272, 6.919, 22.191], [8.48, 6.961, 24.149], [4.999, 8.077, 20.528], [4.961, 9.305, 18.857], [4.982, 9.77, 24.198], [1.572, 4.102, 18.938], [1.161, 9.136, 13.916], [8.308, 8.056, 20.494], [8.39, 2.816, 20.316], [1.477, 6.96, 24.151], [9.803, 7.416, 18.461], [1.48, 8.331, 22.677], [6.732, 5.666, 23.775], [3.225, 6.919, 22.192], [6.729, -0.107, 18.527], [-0.27, 0.417, 23.773], [-0.27, 9.444, 22.385], [3.27, 1.368, 19.961], [3.761, 0.336, 18.164], [5.006, 0.291, 20.36], [0.555, 2.262, 18.362], [-0.274, 1.668, 22.189], [5.388, 5.131, 16.973], [1.541, 2.812, 20.598], [6.602, 1.483, 19.918], [0.077, 1.299, 20.1], [8.48, 9.77, 24.199], [3.224, 1.668, 22.19], [4.83, 4.188, 18.861], [-0.268, 4.196, 22.386], [1.481, 9.769, 24.2], [1.651, 0.228, 20.09], [4.978, 1.712, 24.144], [3.252, 2.912, 18.602], [3.116, 6.872, 20.034], [1.483, 4.518, 24.201], [3.231, 0.418, 23.774], [8.478, 1.712, 24.145], [3.231, 4.195, 22.386], [4.978, 6.961, 24.147], [8.481, 3.082, 22.673], [4.784, 2.965, 15.627], [6.731, 0.418, 23.772], [3.23, 9.444, 22.386], [1.411, 7.949, 20.569], [5.079, 2.841, 20.498], [4.98, 8.332, 22.675], [7.044, 3.757, 16.709], [6.726, 1.671, 22.189], [6.58, 7.664, 18.387], [-0.072, 2.731, 16.559], [8.482, 4.52, 24.199], [3.147, 5.389, 18.381], [6.731, 4.197, 22.383], [7.009, 4.739, 18.896], [8.444, 5.466, 20.596], [7.234, 1.862, 15.905], [-0.41, 4.733, 19.181], [3.306, 8.138, 18.456], [7.218, 0.582, 12.705], [2.795, 8.942, 16.381], [5.53, 3.481, 14.052], [7.392, 9.789, 14.559], [9.898, 6.643, 16.309], [4.91, 5.603, 20.256], [6.379, 6.734, 16.756], [8.717, 8.875, 16.688], [3.248, 6.915, 15.762], [2.994, 4.946, 15.822], [5.314, 0.642, 13.731], [0.954, 4.597, 16.988], [5.456, 0.865, 16.302], [3.336, 1.776, 12.534], [9.057, 0.164, 19.547], [10.407, 0.833, 16.106], [9.769, 9.793, 14.941], [6.033, 2.501, 18.164], [9.071, 9.809, 12.51]]}, "run_times": ["melt and quench of 2 cells with the learned potential PET-MAD, 64 runs (167 atoms): 2,063 to 5,001 s each on 4 vCPUs (AMD EPYC, Intel Xeon).", "r²SCAN relaxation, 128 runs (167 atoms): 434 to 13,799 s each on 16 vCPUs (AMD EPYC, Intel Xeon).", "HSE06 single point, 4 runs (167 atoms): 563 to 1,136 s each on 16 vCPUs (AMD EPYC, Intel Xeon)."]}